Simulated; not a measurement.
{"formula": "Ti2MnCo5B2", "space_group": "P4/mbm", "property": "plasma frequency and Fermi velocity", "method": {"name": "r²SCAN", "program": "The DFT code and BoltzTraP2 26.3.1", "known_error": "In our tests on 28 metals, its plasma frequencies missed the measured ones by 13% in the median and were mostly too high, most of all in the magnets Fe and FeSn, at 1.7 and 2.6 times the measured."}, "notes": ["BoltzTraP2 interpolated the bands from 270 irreducible k-points. The sums over the Fermi surface are at 300 K, without spin–orbit coupling. The plasma frequency is Drude's, unscreened. All electrons are taken to have one mean free path λ, which isn't calculated. Correlations that make electrons heavier are left out.", "These are the figures of the magnetic order that is given, and can change much with that order.", "The remaining notes are on the crystal's structure and ground state.", "r²SCAN puts the magnetic metals Cr, Fe and Co too low in energy beside many of their compounds, so one that has been made can seem unstable, most of all where that element is among its competing phases.", "r²SCAN can give a metal moments that are too large, or that the real one lacks, and can choose the wrong order."], "structure": {"cell": {"a": 8.468, "c": 2.929}, "sites": [["Ti", "4g", 0.1762, 0.6762, 0], ["Mn", "2a", 0, 0, 0], ["Co", "2c", 0, 0.5, 0.5], ["Co", "8j", 0.069, 0.2196, 0.5], ["B", "4g", 0.3795, 0.8795, 0]], "relaxed_in": "r²SCAN", "starting_structure": "a calculated one from the Open Quantum Materials Database"}, "values": {"plasma_frequency_eV": 2.56, "rms_fermi_velocity_1e5_m_per_s": 2.92, "resistivity_times_mean_free_path_1e-16_ohm_m2": 24.4, "lowest_plasma_frequency_eV": 1.54, "highest_plasma_frequency_eV": 3.86, "resistivity_times_mean_free_path_along_best_axis_1e-16_ohm_m2": 11.8, "resistivity_times_mean_free_path_along_worst_axis_1e-16_ohm_m2": 51.8, "spin_polarisation_of_current_percent": 41}, "ground_state": {"method": "r²SCAN", "program": "dft", "energy_above_hull_meV_per_atom": 32, "magnetic_order": "ferromagnetic"}, "notes_on_the_results": {"notes": ["The plasma frequency is 1.54 eV in the ab plane and 3.86 along c, with a root mean square of 2.56.", "The resistivity times λ is 51.8 × 10⁻¹⁶ Ω m² in the ab plane and 11.8 along c, with a harmonic mean of 24.4.", "The mean plasma frequency is 2.15 eV for the majority spin and 1.39 eV for the minority spin, which add in squares. In these sums the two spins have 0.24 and 0.07 states per eV and atom, with root-mean-square velocities of 2.76 and 3.45 × 10⁵ m/s. With one relaxation time, the current's spin polarisation is 41%, in favour of the majority spin."]}, "run_times": {"this_property": ["r²SCAN single point with band energies, 7 runs (20 atoms, 396 k-points, spin-polarised): from 26 s (bands at 54 k-points) to 67 s (bands at 160 k-points) on 16 vCPUs (AMD EPYC), summing to 6.1 min.", "BoltzTraP2, band interpolation and Boltzmann transport, 3 runs (20 atoms, 16 bands): from 6 s (54 irreducible k-points) to 7 s (270 irreducible k-points) on 4 vCPUs (AMD EPYC), summing to 19 s.", "Together these used 99 vCPU-minutes."]}}